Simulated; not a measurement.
{"formula": "NbO2", "space_group": "P2_1/c", "property": "orbital make-up of the electronic states", "method": {"name": "r²SCAN, with Löwdin's projections of the states", "program": "our DFT code", "known_error": "In our tests on 61 crystals, our DFT code and VASP agreed within 0.05 eV on a centre and 1 point on a share nine times in ten, but another choice of orbitals often changes a share by 10 to 60% of itself, and typically moves a centre by 0.1 eV, or by 0.3 for an early metal's d and 0.7 for a metal's p."}, "notes": ["Our DFT code projects the states on free atoms' orbitals, made orthogonal by Löwdin's method, and our own script averages over energy, so counts and shares are approximate.", "A shell's centre is the mean energy of the middle 80% of its filled states, over all its element's atoms, and its marks are the means around their 10% and 90% points. Its count includes its share of the bonds, so a formally empty shell has one too.", "What a shell has below the lowest energy that is counted, as in the 2s bands of N, O and F, is left out, so its count can be short.", "Energies are from the valence-band top, and states are counted down to −12 eV. A shell may have gaps between its marks, so its centre is a mean and needn't be a level. Weight in a distant band can pull a mark far out, and the centre too.", "The shares of the highest filled and the lowest empty state are means over any states that are degenerate with them. Those within 0.3 eV can differ, since a flatter band nearby can outweigh that state.", "The rest of the states lies in shells that aren't named, such as most elements' outer s, or in no orbital, as between the atoms. Most metals' empty p shells aren't projected on, so their neighbours' counts and shares take in part of that weight."], "caution": "The crystal's structure or ground state is in some doubt; see the notes after the results.", "structure": {"cell": {"a": 5.663, "b": 5.284, "c": 9.724, "beta": 93.97}, "sites": [["Nb", "4e", 0.1252, 0.0908, 0.3745], ["Nb", "4e", 0.3751, 0.6614, 0.3697], ["O", "4e", 0.1078, 0.0347, 0.7721], ["O", "4e", 0.1537, 0.694, 0.0101], ["O", "4e", 0.3604, 0.1974, 0.9884], ["O", "4e", 0.4168, 0.5184, 0.7669]], "relaxed_in": "r²SCAN", "starting_structure": "a guess, made by putting other elements into another crystal's structure, and relaxing or resizing it with learned potentials"}, "values": {"filled_shells": {"Nb 4d": {"electrons_per_atom": 2.8, "centre_eV": -4.97, "lower_mark_eV": -7.7, "upper_mark_eV": -0.3}, "O 2p": {"electrons_per_atom": 4.8, "centre_eV": -5.45, "lower_mark_eV": -7.5, "upper_mark_eV": -3.8}}, "shares_within_0.3_eV_of_the_valence_band_top_percent": {"Nb 4d": 78, "O 2p": 18, "the rest": 4}, "shares_within_0.3_eV_of_the_conduction_band_bottom_percent": {"Nb 4d": 82, "O 2p": 15, "the rest": 3}, "shares_of_the_highest_filled_state_percent": {"Nb 4d": 81, "O 2p": 15, "the rest": 3}, "shares_of_the_lowest_empty_state_percent": {"Nb 4d": 85, "O 2p": 12, "the rest": 3}}, "ground_state": {"method": "r²SCAN", "program": "our DFT code", "energy_above_hull_meV_per_atom": 38, "magnetic_order": "none"}, "notes_on_the_results": {"notes": ["The remaining notes are on the crystal's structure and ground state.", "The crystal lies 38 meV per atom above another structure of this formula, one from the Materials Project in space group I4_1/a.", "In r²SCAN, a gap as narrow as this crystal's is often half the real one, or less."]}, "run_times": {"this_property": ["Our DFT code, r²SCAN single point with density of states (24 atoms, 90 k-points, 660-point k-mesh for the density of states): 45 s on 16 vCPUs (AMD EPYC)."]}}